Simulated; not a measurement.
{"formula": "TlAuSe", "space_group": "Pmma", "property": "electric field gradients and quadrupole couplings", "method": {"name": "r²SCAN+rVV10", "program": "dft", "known_error": "These runs use's own PAW data, which differ from the ground state's."}, "notes": ["The gradients are for atoms at rest. Vzz is the tensor's principal value of largest size. A coupling is the size of eQVzz/h, for the isotope's tabulated quadrupole moment Q (Stone, IAEA, INDC(NDS)-0833, 2021).", "Spin–orbit coupling is left out, which can move the gradients at and beside Tl and Au. In our tests it moved some heavy elements' by next to nothing, and Bi's in Bi₂Se₃ by over half.", "We haven't compared a gradient at Tl with measurement, so the known error doesn't cover it.", "The remaining notes are on the crystal's structure and ground state.", "The ground state's two gaps alone don't show whether spin–orbit coupling has inverted the bands.", "Without spin–orbit coupling, a narrow gap in r²SCAN+rVV10 of a compound of Sb, Te, Hg or Tl can be too wide as well as too narrow.", "With spin–orbit coupling a gap in r²SCAN+rVV10 is usually too narrow, unless the bands are inverted, so it needn't be nearer the real one than the gap without."], "caution": "The crystal's structure or ground state is in some doubt; see the notes after the results.", "values": {"sites": {"Tl": {"Vzz_1e21_V_per_m2": 15.9, "asymmetry": 0.21}, "Au": {"Vzz_1e21_V_per_m2": -45.0, "asymmetry": 0.05, "Vzz_axis": "towards a neighbouring Se", "isotope": "197Au", "quadrupole_coupling_size_MHz": 595, "highest_NQR_line_MHz": 298}, "Se": {"Vzz_1e21_V_per_m2": -20.6, "asymmetry": 0.2}}}, "structure": {"cell": {"a": 6.307, "b": 4.497, "c": 5.757}, "sites": [["Tl", "2e", 0.25, 0, 0.2819], ["Au", "2b", 0, 0.5, 0], ["Se", "2f", 0.25, 0.5, 0.6755]], "relaxed_in": "r²SCAN+rVV10", "starting_structure": "a calculated one from the Open Quantum Materials Database"}, "ground_state": {"method": "r²SCAN+rVV10", "program": "dft", "energy_above_hull_meV_per_atom": 14, "magnetic_order": "none"}, "notes_on_the_results": {"notes": ["Among the atoms of Au, Vzz lies along 2 different directions.", "By Löwdin's projections in the DFT code, Au's d orbitals hold 9.64 electrons, and dxy + dx²−y² − (dxz + dyz)/2 − dz² is +0.19, with z along the axis of Vzz. These counts move charge from anions to cations, so they compare only between sites with like neighbours, and to about 0.03 electron. A positive imbalance makes Vzz more positive, but uneven p orbitals, which aren't counted, often outweigh it.", "The gradient at Au is less sure than the known error says. Those of linear gold(I) were 11 to 38% too small, and those of square-planar gold(III) up to 1.9 mm/s off, most of all where the measured one is near zero.", "The remaining notes are on the crystal's structure and ground state.", "Learned potentials relaxed some other structures of this formula and put them higher, and DFT didn't calculate them, so one may still be lower."]}, "run_times": {"this_property": ["r²SCAN+rVV10 single point with electric field gradients (6 atoms, 240 k-points): 11 s on 4 vCPUs (Intel Xeon).", "r²SCAN+rVV10 single point (6 atoms, 240 k-points): 21 s on 4 vCPUs (Intel Xeon).", "Together these used 2.1 vCPU-minutes."]}}